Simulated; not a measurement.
{"formula": "Ca5Bi", "space_group": "Cmmm", "property": "orbital make-up of the electronic states", "method": {"name": "r²SCAN, with Löwdin's projections of the states", "program": "our DFT code", "known_error": "In our tests on 61 crystals, our DFT code and VASP agreed within 0.05 eV on a centre and 1 point on a share nine times in ten, but another choice of orbitals often changes a share by 10 to 60% of itself, and typically moves a centre by 0.1 eV, or by 0.3 for an early metal's d and 0.7 for a metal's p."}, "notes": ["Our DFT code projects the states on free atoms' orbitals, made orthogonal by Löwdin's method, and our own script averages over energy, so counts and shares are approximate.", "A shell's centre is the mean energy of the middle 80% of its filled states, over all its element's atoms, and its marks are the means around their 10% and 90% points. Its count includes its share of the bonds, so a formally empty shell has one too.", "Energies are from the Fermi level, and states are counted down to −17 eV. A shell may have gaps between its marks, so its centre is a mean and needn't be a level. Weight in a distant band can pull a mark far out, and the centre too.", "Densities of states are of both spins, and are converged to about 5%, except beside narrow peaks and in dips. Those at the Fermi level are averaged over about 0.1 eV, so beside a steep edge they take in its tail.", "The rest of the states lies in shells that aren't named, such as most elements' outer s, or in no orbital, as between the atoms. Most metals' empty p shells aren't projected on, so their neighbours' counts and shares take in part of that weight.", "The empty d shell of Ca is projected on for the shares, and not for the counts.", "The d shell of Ca is wide enough to take in part of the neighbours' states, so its weight at the Fermi level can be too high.", "These states are calculated without spin–orbit coupling, which would split Bi 6p."], "values": {"filled_shells": {"Bi 6s": {"electrons_per_atom": 1.9, "centre_eV": -11.06, "lower_mark_eV": -11.2, "upper_mark_eV": -9.3}, "Bi 6p": {"electrons_per_atom": 4.9, "centre_eV": -2.62, "lower_mark_eV": -3.7, "upper_mark_eV": -1.3}}, "states_at_the_fermi_level_per_eV_per_atom": 0.64, "mean_states_per_eV_per_atom_in_ranges_from_the_fermi_level": {"−1.5 to 0 eV": 0.57, "−0.3 to 0 eV": 0.53, "0 to 0.3 eV": 0.63, "0 to 1.5 eV": 1.27}, "shares_at_the_fermi_level_percent": {"Ca 3d": 69, "Bi 6p": 4, "the rest": 28}, "states_at_the_fermi_level_per_eV_per_atom_of_its_element": {"Ca 3d": 0.52, "Bi 6s": 0.007, "Bi 6p": 0.13}}, "structure": {"cell": {"a": 4.89, "b": 16.621, "c": 5.323}, "sites": [["Ca", "2a", 0, 0, 0], ["Ca", "4i", 0, 0.3317, 0], ["Ca", "4j", 0, 0.1518, 0.5], ["Bi", "2c", 0.5, 0, 0.5]], "relaxed_in": "r²SCAN", "starting_structure": "a calculated one from the Alexandria database"}, "ground_state": {"method": "r²SCAN", "program": "our DFT code", "energy_above_hull_meV_per_atom": 114, "magnetic_order": "none"}, "notes_on_the_results": {"notes": ["Within 1.5 eV of the Fermi level the density of states, per eV and atom and averaged over about 0.1 eV, is highest (1.93) at +0.95 eV. Within 1.5 eV of the Fermi level it is lowest (0.27) at the lower end of that range."]}, "run_times": {"this_property": ["Our DFT code, r²SCAN single point with density of states, 2 runs (6 atoms, 448 k-points, 2,548-point k-mesh for the density of states): 19 to 22 s each on 16 vCPUs (AMD EPYC).", "Of these, the runs added for the analysis of the shells (methods run: r²SCAN) used 5.9 vCPU-minutes.", "Of these, the runs added for the analysis of the Fermi level (methods run: r²SCAN) used 5.1 vCPU-minutes.", "A calculation may also rest on runs that weren't added for it."]}}